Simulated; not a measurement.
{"formula": "BiTa7O19", "space_group": "P-6c2", "property": "point defect", "of": {"defect": "Pb on Bi's site"}, "method": {"name": "HSE06 supercell at one k-point, with the atoms held where r²SCAN left them after a search in PBEsol, and corrected for its size", "program": "VASP 6.6.1, with our DFT code for the band gap and the permittivities, and pydefect 0.10.1 for the correction"}, "notes": ["Charges from +1 to −1 were calculated, in a supercell of 162 atoms whose images lie 10.8 Å apart. There, at one mean-value k-point, away from Γ, VASP relaxed nine defect structures with PBEsol, and then, with r²SCAN, the best at each charge that the defect held. A relaxation stops, often at its first step in the second functional, once it is predicted to gain under 4 meV more in the first or 8 meV in the second, and that gain is counted. One that runs out of steps may have up to 50 meV left. The size correction (after Kumagai and Oba) uses a static permittivity of 40 to 75 by axis.", "Spin–orbit coupling is left out, and could move a level in the 6p shell of Pb by half an eV or more, though hardly one in its 6s shell.", "Only the nearest neighbours are listed, so longer bonds may be left out.", "In such a compound of Bi and Ta, HSE06's gap may be too wide as well as too narrow, and the levels' depths err with it.", "The remaining notes are on the crystal's structure and ground state.", "With spin–orbit coupling a gap in r²SCAN is usually too narrow, so it needn't be nearer the real one than the gap without."], "caution": "Some of these results are doubtful; see the notes after them.", "values": {"host_band_gap_eV": 4.42, "stable_charges": null, "transition_levels": [{"charges": "+1/-1", "above_valence_band_eV": null, "below_conduction_band_eV": null}]}, "structure": {"cell": {"a": 6.226, "c": 20.055}, "sites": [["Bi", "2a", 0, 0, 0], ["Ta", "2c", "1/3", "2/3", 0], ["Ta", "12l", 0.0266, 0.3341, 0.1564], ["O", "4g", 0, 0, 0.134], ["O", "4h", "1/3", "2/3", 0.1669], ["O", "6k", 0.0437, 0.2922, 0.25], ["O", "12l", 0.0991, 0.3832, 0.0571], ["O", "12l", 0.4209, 0.0875, 0.6537]], "relaxed_in": "r²SCAN", "starting_structure": "a measured one from the Crystallography Open Database"}, "ground_state": {"method": "r²SCAN", "program": "our DFT code", "energy_above_hull_meV_per_atom": 0, "magnetic_order": "none"}, "notes_on_the_results": {"notes": ["VASP then ran HSE06 on four of the defect's structures and on the perfect cell, with the atoms held. Those are the states that were stable in r²SCAN or might become so, and the hybrid hasn't tested any other charge. The valence-band top is the perfect cell's highest level, moved by r²SCAN's step from its k-point to the true top, and the gap of 4.4 eV is HSE06's by our DFT code. These values leave out spin–orbit coupling, which narrows the ground state's gap by 0.31 eV.", "The study in r²SCAN has these doubts. At a charge of +1, but for the move of the valence-band top to HSE06's, holes are bound hardly more deeply than in the perfect crystal, if at all, and may lie on the host. So that charge isn't counted. Whether a charge more positive than −1 is stable isn't known, since that turns on an energy that this method can't give. The hybrid ran only on its structures, so a level beside a charge of +1 isn't settled here either.", "As the Fermi level rises through the gap, the defect's charge seems to go from +1 to −1. (+1/−1) isn't settled, and came out 1.15 eV above the valence-band top and 3.26 eV below the conduction-band bottom. It takes more than one electron at once (negative U), and there the charge 0 lies 0.25 eV higher.", "Counting from the valence-band top, the study from r²SCAN's energies, in the same gap, has (+1/−1) at 1.19 eV. Not all of that study's levels are settled.", "At a charge of −1, it has 8 O at 2.52 to 2.70 Å, where Bi had 8 O at 2.43 to 2.69 Å. At a charge of +1, it has 8 O at 2.29 to 2.81 Å, where Bi had 8 O at 2.43 to 2.69 Å.", "The remaining notes are on the crystal's structure and ground state.", "The ground state's band edges weren't searched for again with spin–orbit coupling, so its gap with that may be too wide.", "Without spin–orbit coupling, a wide gap in r²SCAN of an oxide of Bi is typically within about 10% of the measured edge of absorption."], "on_the_method": {"known_error": "Only two deep acceptors' levels were checked, which were 0.06 and 0.13 eV deeper than measured."}}, "run_times": {"this_property": ["Our DFT code, r²SCAN single point (54 atoms, 32 k-points): 49 s on 4 vCPUs (AMD EPYC).", "Our DFT code, HSE06 single point with band energies (54 atoms, 9 k-points, bands at 1 k-point): 3.2 min on 16 vCPUs (AMD EPYC).", "Our DFT code, r²SCAN single point with band energies (54 atoms, 50 k-points, bands at 4 k-points): 45 s on 4 vCPUs (Intel Xeon 6975P-C).", "Our DFT code, r²SCAN DFPT Γ-point phonons, permittivity and Born charges with their ground state (54 atoms, 32 k-points, further k-points of its own for the field's response): 8.1 min on 16 vCPUs (AMD EPYC).", "pydefect, finite-size charge corrections, 17 runs: 2 to 5 s each on 4 vCPUs, summing to 56 s.", "Its runs, timed or not, include those on the perfect crystal, and the semilocal search for the defect's structures."]}}